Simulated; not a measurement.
{"formula": "CaNi4Ge", "space_group": "Cmmm", "property": "electric field gradients and quadrupole couplings", "method": {"name": "r²SCAN", "program": "our DFT code", "known_error": "In our tests on 74 crystals, 83 quadrupole couplings of various elements lay typically 10% from the measured ones, and within 25% four times in five, though small ones can be far off."}, "notes": ["The gradients are for atoms at rest. Vzz is the tensor's principal value of largest size. A coupling is the size of eQVzz/h, for the isotope's tabulated quadrupole moment Q (Stone, IAEA, INDC(NDS)-0833, 2021). A site's number counts its element's sites in the structure's order."], "caution": "Some of these results are doubtful; see the notes after them.", "values": {"sites": {"Ca": {"Vzz_1e21_V_per_m2": 3.09, "asymmetry": 0.54, "Vzz_axis": "along c", "isotope": "43Ca", "quadrupole_coupling_size_MHz": 3.05, "highest_NQR_line_MHz": 0.634}, "Ni1": {"Vzz_1e21_V_per_m2": 2.27, "asymmetry": 0.09, "isotope": "61Ni", "quadrupole_coupling_size_MHz": 8.88, "highest_NQR_line_MHz": 4.44}, "Ni2": {"Vzz_1e21_V_per_m2": -0.24, "asymmetry": 0.93, "isotope": "61Ni", "quadrupole_coupling_size_MHz": 0.945, "highest_NQR_line_MHz": 0.536}, "Ge": {"Vzz_1e21_V_per_m2": 7.31, "asymmetry": 0.34, "isotope": "73Ge", "quadrupole_coupling_size_MHz": 34.7, "highest_NQR_line_MHz": 5.72}}}, "structure": {"cell": {"a": 5.029, "b": 8.39, "c": 3.926}, "sites": [["Ca", "2a", 0, 0, 0], ["Ni", "4f", 0.25, 0.25, 0.5], ["Ni", "4i", 0, 0.3344, 0], ["Ge", "2c", 0.5, 0, 0.5]], "relaxed_in": "r²SCAN", "starting_structure": "a guess, made by putting other elements into another crystal's structure, and relaxing or resizing it with learned potentials"}, "ground_state": {"method": "r²SCAN", "program": "our DFT code", "energy_above_hull_meV_per_atom": 0, "magnetic_order": "none"}, "notes_on_the_results": {"notes": ["The gradient at Ni1 and Ni2 is less sure than the known error says. In our repeats of gradients over 0.3 × 10²¹ V/m² that passed our other checks, our DFT code's and VASP's sizes differed by over a quarter at 17 of 48 sites of Ni and 12 of 44 of Ir, against 4% of all others.", "At Ni1, Ni2 and Ge, a coarser mesh of k-points may change the gradient by up to a quarter, or by 0.04 × 10²¹ V/m² where it is small.", "Where the asymmetry is near 1, Vzz's sign and axis say little."]}, "run_times": {"this_property": ["Our DFT code, r²SCAN single point with electric field gradients (6 atoms, 4,800 k-points): 23 s on 16 vCPUs (AMD EPYC).", "Our DFT code, r²SCAN single point with electric field gradients (6 atoms, 2,400 k-points): 41 s on 4 vCPUs (AMD EPYC).", "Together these used 8.9 vCPU-minutes."]}}